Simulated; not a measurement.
{"formula": "Sm2(CN2)NCl", "space_group": "Cmmm", "property": "refractive index and optical absorption", "method": {"name": "r²SCAN by independent particles, moved to HSE06's gap, without excitons, local fields, phonons or spin–orbit coupling", "program": "our DFT code", "known_error": "We have no test with 4f electrons held in the core, and in our tests on 54 other crystals with direct gaps over 1.2 eV, it missed the refractive index measured below the gap by 3% on average."}, "notes": ["Local fields, which are strong in a molecule or a molecular ion, would lower the index most along its bonds, and can halve the birefringence. The 4f electrons of Sm are held in the core, so every transition from or to them is missing, and the real crystal can absorb light below these onsets.", "The onsets share the error of HSE06's gap. In our tests on six semiconductors with 4f electrons in the core, HSE06's gap was narrower than the measured one, mostly an edge of absorption, by 0.35 eV on average and by up to 0.6.", "Coordinates of k are in the reciprocal axes of the conventional cell.", "The remaining notes are on the crystal's structure and ground state.", "Sm is calculated as trivalent, with its 4f electrons held in the core, so their moment and levels are left out. Its PAW file is pslibrary's, regenerated with an added f projector that was set by agreement with VASP.", "Sm's empty 4f level may really lie below the conduction band, and narrow the gap.", "The gap in r²SCAN is usually too narrow, unless a real 4f level lies inside it."], "structure": {"cell": {"a": 9.321, "b": 13.141, "c": 3.793}, "sites": [["Sm", "4g", 0.2124, 0, 0], ["Sm", "4j", 0, 0.3648, 0.5], ["C", "4e", 0.25, 0.25, 0], ["N", "4h", 0.3437, 0, 0.5], ["N", "8p", 0.1703, 0.324, 0], ["Cl", "4j", 0, 0.1229, 0.5]], "relaxed_in": "r²SCAN", "starting_structure": "a guess, made by putting other elements into another crystal's structure, and relaxing or resizing it with learned potentials"}, "values": {"refractive_index_at_long_wavelengths": 2.17, "electronic_permittivity": 4.72, "refractive_index_at_589_nm": 2.25, "refractive_index_at_589_nm_by_polarisation": {"along a": 2.24, "along b": 2.32, "along c": 2.19}, "birefringence_at_long_wavelengths": 0.114, "birefringence_at_589_nm": 0.125, "abbe_number": 20, "onset_of_direct_absorption_at_1_per_μm_eV": 3.48, "onset_above_band_gap_eV": 0.8, "onset_of_direct_absorption_at_10_per_μm_eV": 4.47, "direct_absorption_at_589_nm_per_μm": 0, "efficiency_of_an_ideal_solar_cell_0.5_μm_thick_by_direct_absorption_percent": 0.9}, "ground_state": {"method": "r²SCAN", "program": "our DFT code", "energy_above_hull_meV_per_atom": 0, "magnetic_order_without_4f_moments": "none"}, "notes_on_the_results": {"notes": ["Every transition is moved up by 0.72 eV, which makes the least direct gap 3.48 eV, as in HSE06. The band gap in HSE06 is 2.68 eV, and without phonons nothing is absorbed between the two.", "The transition across r²SCAN's least direct gap, at the zone-boundary point k = (0, 1, 0), is allowed: its Kane energy 2|p|²/m is 1.26 eV, as a mean over polarisations (0.00 along a, 3.8 along b and 0.00 along c).", "Some polarisation reaches 1 per μm at 3.48 eV, and at 3.89 eV all of them do, a spread of 0.40 eV. By axis, it is first reached at 3.89 eV along a, 3.48 eV along b and 3.80 eV along c.", "Up to 10 eV, the mean ε₂, smoothed by 0.1 eV, has peaks of 4.8 at 5.2 eV, 6.1 at 6.7 eV, 5.6 at 7.8 eV and 5.6 at 8.9 eV.", "Sunlight (AM1.5G) offers 4.2 mA/cm² above the band gap of 2.68 eV, of which a film 500 nm thick on a mirror, with no reflection at its front, absorbs 0.4 by direct transitions. With only the radiative loss of a perfect absorber with that gap, a film's efficiency would be 0.9%. With so indirect a gap a real film also absorbs with a phonon's help, as silicon does, and could be far more efficient."]}, "run_times": {"this_property": ["Our DFT code, HSE06 single point with band energies (14 atoms, 54 k-points, bands at 5 k-points): 65 s on 16 vCPUs (AMD EPYC).", "Our DFT code, r²SCAN single point with independent-particle optics (14 atoms, 72 k-points, 36-point k-mesh for the optics, 116 bands, k·p interpolation between the k-points): 59 s on 4 vCPUs (Intel Xeon).", "Our DFT code, r²SCAN single point with independent-particle optics (14 atoms, 72 k-points, 1 k-point for the optics, 44 empty bands): 29 s on 4 vCPUs (Intel Xeon).", "Together these used 23 vCPU-minutes."]}}